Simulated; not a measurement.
{"formula": "TlUS3", "space_group": "Pm-3m", "property": "altermagnetism and spin splitting", "method": {"name": "r²SCAN+rVV10", "program": "dft", "known_error": "Its classing of a given order agreed with a second analysis for all 137 antiferromagnets in our tests, so it is as sure as the calculated order and structure."}, "notes": ["In the calculated order, spins are opposed in all of the U–U pairs at 5.16 Å and in none at 7.30 Å. The real crystal's pattern can be another.", "The values leave out spin–orbit coupling.", "The remaining notes are on the crystal's structure and ground state.", "A partly filled 5f shell has several states in r²SCAN, and a calculation can end in one that is up to 0.1 eV per atom above the lowest, with another gap and another ranking of the magnetic orders.", "The moments on uranium are the spins alone, without the orbital moment, which opposes the spin and is usually as large or larger. The real moments on uranium, and their order, may be quite different, or they may vanish.", "r²SCAN+rVV10 can choose the wrong magnetic order, or give one to a crystal that really has none."], "values": {"is_altermagnet": false, "largest_spin_moment_within_a_sphere_μB": 1.19}, "structure": {"cell": {"a": 5.164}, "sites": [["Tl", "1a", 0, 0, 0], ["U", "1b", 0.5, 0.5, 0.5], ["S", "3c", 0, 0.5, 0.5]], "relaxed_in": "r²SCAN+rVV10", "starting_structure": "a calculated one, made by putting other elements into a structure from the Materials Project or the Crystallography Open Database and relaxing it with the learned potential PET-OMat"}, "ground_state": {"method": "r²SCAN+rVV10", "program": "dft", "energy_above_hull_meV_per_atom": 56, "magnetic_order": "antiferromagnetic"}, "notes_on_the_results": {"notes": ["It isn't an altermagnet, since a translation takes one spin's atoms to the other's, which makes the two spins' bands the same at every k-point. None of the orders that were searched is one.", "The remaining notes are on the crystal's structure and ground state.", "r²SCAN puts the filled 5f levels of uranium too high and the empty ones too low, so the real gap may be much wider than r²SCAN's. The ground state leaves out spin–orbit coupling, which may narrow its gap."]}}